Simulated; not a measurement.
{"formula": "Pa3As4", "space_group": "I-43d", "property": "phonon spectrum", "method": {"name": "harmonic phonons by finite displacements in r²SCAN", "program": "The DFT code for the forces and phonopy 4.13 for the interpolation, with our own scripts for the force constants and sums"}, "notes": ["The force constants are from frozen waves at 3 distinct wavevectors, on a superlattice that is at least 14 Å across.", "The electrons are smeared by 0.15 eV, which weakens any anomaly that comes from the Fermi surface.", "The zone's boundary is listed only where a wave doubles the cell.", "The k-points can move a metal's low modes far: in our tests a denser mesh raised one by half in one metal, and made a large imaginary one real in another.", "The spectrum is that of this magnetic state, and weak moments that the real metal lacks could hide an instability.", "The dispersion's lines are in the reciprocal axes of the conventional cell, and run from Γ up to the wave that doubles the primitive cell. A point with * is interpolated, which is least sure for the lowest branches, and can make a real mode imaginary.", "r²SCAN can invent an imaginary mode in a magnetic metal: in our test it gave a stable ferromagnet (hcp Co) a large one, in two programs.", "A negative frequency is an imaginary one.", "The vibrations are calculated without spin–orbit coupling, which can shift them with such heavy atoms.", "The remaining notes are on the crystal's structure and ground state.", "Few compounds of Pa have been made, so a missing competing phase is likelier than usual.", "A partly filled 5f shell has several states in r²SCAN, and a calculation can end in one that is up to 0.1 eV per atom above the lowest, with another gap and another ranking of the magnetic orders. In our tests, r²SCAN's volumes for metals with moments on uranium, plutonium or americium ran from 6% too small to 15% too large.", "The ground state's moments on protactinium are the spins alone, without the orbital moments that spin–orbit coupling brings. The real moments on protactinium, and their order, may be quite different, and in many such metals they vanish.", "DFT can miss strong correlation in the 5f bands of protactinium, so the real states at the Fermi level may be quite different.", "r²SCAN can give a metal moments that are too large, or that the real one lacks, and can choose the wrong order."], "caution": "Some of these results are doubtful; see the notes after them.", "structure": {"cell": {"a": 8.6}, "sites": [["Pa", "12a", 0.375, 0, 0.25], ["As", "16c", 0.0782, 0.0782, 0.0782]], "relaxed_in": "r²SCAN", "starting_structure": "a calculated one from the Materials Project"}, "values": {"has_imaginary_modes": null, "most_imaginary_frequency_cm-1": null, "most_imaginary_at": null, "highest_frequency_cm-1": null, "optical_frequencies_at_gamma_cm-1": null, "frequencies_at_zone_boundary_cm-1": null, "dispersion_cm-1": null, "density_of_states": null, "mean_frequency_cm-1": null, "zero_point_energy_meV_per_atom": null, "vibrational_entropy_J_per_K_mol_atoms": null, "isochoric_heat_capacity_J_per_K_mol_atoms": null}, "ground_state": {"method": "r²SCAN", "program": "dft", "energy_above_hull_meV_per_atom": 0, "magnetic_order": "ferromagnetic"}, "notes_on_the_results": {"notes": ["Harmonic force constants are symmetric, but those from this crystal's frozen waves depart from that by up to 0.52 eV/Å², where under 0.01 is usual. So the waves' forces are unsound, perhaps because the electrons didn't keep one state as the atoms moved, and they don't show whether the crystal would distort. None of the spectrum's numbers counts as a value.", "The imaginary modes weren't calculated again with more k-points, although too few can make one where the bands are steep.", "There are imaginary modes at 1 of the 3 wavevectors that were calculated. The lowest calculated mode is 305i cm⁻¹ at Γ. It has 90% of its kinetic energy on Pa. Pa moves furthest.", "The sums over the modes don't count as values, since they need every mode to be real. With every imaginary mode, which is 2.0% of all, taken as a real one of the same size, the sums over the zone give a mean frequency of 128 cm⁻¹, a zero-point energy of 23.8 meV per atom, and at 298 K an entropy of 40.3 and a heat capacity of 24.0 J/(K·mol of atoms). The lowest gap in the spectrum runs from 118 to 145 cm⁻¹.", "The forces are those of its calculated ferromagnetic order at 0 K.", "The remaining notes are on the crystal's structure and ground state.", "Spin–orbit coupling takes the ground state's density of states at the Fermi level from 1.31 to 1.59 per eV per atom. So large a change may come from a sharp peak, and is then unreliable."], "on_the_method": {"known_error": "This calculation's forces are unsound, so the errors that the method had in our tests don't apply to it."}}, "run_times": {"this_property": ["r²SCAN single point (14 atoms, 256 k-points, spin-polarised): 5.8 min on 4 vCPUs (Intel Xeon).", "r²SCAN single point, 9 runs (spin-polarised): from 7.2 min (14 atoms, 256 k-points) to 1.7 h (28 atoms, 128 k-points) on 32 vCPUs, summing to 7.1 h.", "r²SCAN single point, 8 runs (spin-polarised): from 8.8 min (14 atoms, 256 k-points) to 38 min (28 atoms, 128 k-points) on 16 vCPUs, summing to 3.1 h.", "r²SCAN single point, with its SCF unconverged, 3 runs (28 atoms, 128 k-points, spin-polarised): 45 to 81 min each on 16 vCPUs, summing to 3.0 h.", "phonopy, phonon spectrum and thermal properties from given force constants (14 atoms): 1 s on 4 vCPUs (AMD EPYC).", "phonopy, phonon density of states from given force constants (14 atoms): 2 s on 4 vCPUs (AMD EPYC).", "phonopy, phonon dispersion from given force constants (14 atoms): 1 s on 4 vCPUs (AMD EPYC).", "Together these used 326 vCPU-hours."]}}